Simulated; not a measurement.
{"formula": "ZrCu4Ag", "space_group": "F-43m", "property": "dilute substitutional solute", "of": {"solute": "Fe"}, "method": {"name": "r²SCAN supercell, relaxed in a fixed cell and corrected for its strain", "program": "dft", "known_error": "In pure non-magnetic metals, plain r²SCAN missed 22 measured heats of solution by 0.13 eV on average and up to 0.5, 32 changes of volume by 0.6 Å³ and up to 3.8, with transition metals' the worst, and 18 bindings with a vacancy by 0.07 eV and up to 0.2, and all three heats at saturation were 0.3 to 0.7 eV too high; no compound was checked."}, "notes": ["Those differ slightly, which adds to the error of any difference between the runs, and can by itself fail a check.", "One atom of Fe took the place of one of Cu or Ag or Zr in a supercell of 48 atoms that repeats every 9.8 Å, and the atoms were relaxed in the fixed cell. Each of three unlike sites was calculated."], "caution": "Some of these results are doubtful; see the notes after them.", "values": {"replaces": "Cu", "heat_of_solution_from_its_element_eV": 0.54, "chemical_potential_of_the_replaced_atom_for_that_heat_from_its_element_eV": -0.18, "heat_of_solution_at_saturation_eV": 0.65, "change_of_volume_Å3_per_solute_atom": 1.5, "solute_moment_μB": 2.8}, "structure": {"cell": {"a": 6.935}, "sites": [["Zr", "4a", 0, 0, 0], ["Cu", "16e", 0.6244, 0.6244, 0.6244], ["Ag", "4c", 0.25, 0.25, 0.25]], "relaxed_in": "r²SCAN", "starting_structure": "a calculated one from the Materials Project"}, "ground_state": {"method": "r²SCAN", "program": "dft", "energy_above_hull_meV_per_atom": 0, "magnetic_order": "none"}, "notes_on_the_results": {"notes": ["Its heat of solution on Cu is 0.54 eV, counted from ferromagnetic bcc Fe (space group Im-3m). That is for the growth of the host that favours the solute most, with a chemical potential, counted from the element at 0 K, of −0.18 eV for Cu, in equilibrium with solid ZrAg from the Materials Project. The heat would be 0.65 eV on Ag and 1.46 eV on Zr, in the growth that favours each. So those differences needn't be site preferences. The Fe prefers the site of Cu to that of Ag by 0.24 eV where the host is grown poorest in Cu, the site of Ag to that of Cu by 0.07 eV where it is poorest in Ag, and the site of Cu to that of Ag by 0.07 eV where it is poorest in Zr. At saturation the heat on Cu is 0.65 eV, with chemical potentials, counted from the elements at 0 K, of −0.03 eV for Fe and −0.10 eV for Cu, in equilibrium with elemental Ag, solid ZrFe₂ from the Materials Project and solid ZrFe₅ (structure by analogy). That heat depends on how stable solid ZrFe₅ really is, for which only a predicted structure was used. The higher the heat at saturation, the less dissolves. r²SCAN puts the magnetic metal Fe too low in energy beside many of its compounds, so a heat that is counted from it may be some tenths of an eV too high, above all where the solute loses its moment.", "With the Fe on Cu, relaxing moves the nearest atoms: 6 Cu by 0.01 Å outwards; 3 Ag by under 0.01 Å; 3 Zr by under 0.01 Å. The Fe ends 0.02 Å off the site, and as nearest neighbours has 6 Cu at 2.44 to 2.49 Å, 3 Ag at 2.87 Å and 3 Zr at 2.88 Å. By the cell's stress and the host's bulk modulus, each atom of Fe would swell the crystal by 1.5 Å³, or 10% of a mean atom's volume. The Fe has a moment of 2.82 μB. A real solute's may fluctuate or be screened, which this calculation can't show, and its size and heat depend on it. The cell has a net moment of 2.01 μB, along the solute's. The host's largest moments, up to 0.16 μB, are on 3 Zr at 2.9 Å from the solute's site.", "On Ag the Fe would change the volume by −2.5 Å³, has a moment of 2.89 μB, and has 12 Cu at 2.83 to 2.88 Å and 4 Zr at 2.96 Å. On Zr it would change the volume by −5.0 Å³, has a moment of 3.41 μB, and has 12 Cu at 2.84 Å and 4 Ag at 2.98 Å.", "No site between the atoms was calculated. Each cell was relaxed again after the Fe had been pushed 0.3 Å off its place, so that no symmetry could hold it. That lowered the cell's energy by 0.07 eV for the lone Fe on Ag, and the results above are for that form. A lower form may still have been missed. Zero-point motion and the entropy of vibrations are left out."]}, "run_times": {"this_property": ["Choice of a supercell: 3 s on 16 vCPUs (AMD EPYC).", "r²SCAN single point (6 atoms, 12×12×12 k-mesh): 15 s on 4 vCPUs (Intel Xeon 6975P-C).", "r²SCAN single point, 2 runs (6 atoms, 12×12×12 k-mesh): 16 s each on 4 vCPUs (AMD EPYC).", "r²SCAN single point, 7 runs (48 atoms, spin-polarised): from 24 s (3×3×3 k-mesh) to 18 min (6×6×6 k-mesh) on 16 vCPUs (AMD EPYC), summing to 30 min.", "r²SCAN relaxation in a fixed cell, 12 runs (48 atoms, 3×3×3 k-mesh): from 18 s (3 steps) to 6.2 min (spin-polarised, 6 steps) on 16 vCPUs (AMD EPYC), summing to 20 min.", "r²SCAN relaxation in a fixed cell (48 atoms, 3×3×3 k-mesh, spin-polarised, 4 steps): 6.2 min on 16 vCPUs (AMD EPYC).", "r²SCAN single point (48 atoms, 6×6×6 k-mesh, spin-polarised): 11 min on 16 vCPUs (AMD EPYC).", "Together these used 18 vCPU-hours.", "Its runs, timed or not, include those on the perfect crystal, but not any shared ones behind its elements' energies and its competing phases."]}}